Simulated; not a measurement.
{"series": "A molecule breaks one of a surface atom's bonds (the etchant: HCl; the proton's relay: none; the surface: α-cristobalite SiO₂(101) with 4.9 single silanols per nm²; the site: 1; the atom's end groups at first: Cl; the kind of bond: one to the solid; the earlier steps' gas: HCl)", "what_changes": "the number of earlier steps on that atom", "about": "These values are gathered from the members' own records, and the series may have further members that aren't given here. A pair of members is compared in the methods that have both. The methods disagree on it if two put it in opposite orders, each by more than any stated margin, and it's otherwise too close to tell if one is within that margin. Signs are counted likewise. A percentage is null where the mean size is within the margin. Agreement between methods doesn't show that they're right.", "quantities": [{"quantity": "the barrier from the lowest earlier minimum on the surface to the saddle, in eV", "methods_and_checks": ["Plane-wave PAW DFT on slabs in VASP 6.6.1, with no zero-point terms. A learned potential proposed the structures, r²SCAN+rVV10 converged them, and any other method is a single point on those. Where 17 saddles from the same search were set against experiments, mostly for small molecules on silicon and metals, r²SCAN+rVV10's energy from the gas was off by 0.38 eV on average (70% of their mean size), and too low in 16. Against seven measured activation energies of eliminations from silanes, halodisilanes and germanes in the gas, r²SCAN+rVV10 with zero-point terms was off by 0.18 eV on average (8%), and missed our mark on the changes between like reactions (0.28 eV off, or about 100% of their mean size). On those molecules ωB97M-V (7%) and CCSD(T) (5%) met our marks. The highest step of one atom's removal didn't predict the measured activation energies of eight whole etches of Si and SiO₂, and missed our mark. Three of those, all by halogens or their atoms, had a stage for which no path to a stable product was found, and the other five were off by 0.8 eV on average (about 80%). These checks, and any counts of repeated searches, are from calculations in our DFT code, another code. The quickest 26 of 28 steps that were searched afresh in both codes had the same sort of outcome, though in one a search found only a part of the path. Their r²SCAN+rVV10 barriers and other energies differed by a mean 0.018 eV (under 2%), and by at most 0.05 eV but for two reaction energies (0.13 and 0.28 eV), whose searches probably found different products. The other 2 weren't compared. RPBE has no dispersion term, so can put a state that dispersion binds, as it does a large adsorbed molecule, far too high. The methods' agreement is therefore also counted without it. A value “on a cluster” is a hybrid's on the slab, corrected to the named method on a cluster that is cut from it, and so isn't independent of that hybrid's."], "members": [{"member": "0, (*O)₃SiCl, bond to *O (a back bond)", "r²SCAN+rVV10": 1.85, "CCSD(T) on a cluster": 2.02, "HSE06-D3(BJ)": 1.85, "rev-vdW-DF2": 1.75, "RPBE": 1.87, "ωB97M-V on a cluster": 1.89}, {"member": "1, (*O)₂SiCl₂, bond to *O (a back bond)", "r²SCAN+rVV10": 1.81, "CCSD(T) on a cluster": 2.04, "HSE06-D3(BJ)": 1.81, "rev-vdW-DF2": 1.71, "RPBE": 1.85, "ωB97M-V on a cluster": 1.92}, {"member": "2, (*O)SiCl₃, bond to *O (a back bond)", "r²SCAN+rVV10": 1.86, "CCSD(T) on a cluster": 2.13, "HSE06-D3(BJ)": 1.91, "rev-vdW-DF2": 1.78, "RPBE": 2.05, "ωB97M-V on a cluster": 1.99}], "agreement": {"margin": 0.03, "all methods but CCSD(T) on a cluster and RPBE and ωB97M-V on a cluster": {"on_each_member's_sign": {"agree": 3, "disagree": 0}, "on_each_pair's_order": {"agree": 2, "disagree": 0, "too_close_to_tell": 1}}, "all methods": {"on_each_member's_sign": {"agree": 3, "disagree": 0}, "on_each_pair's_order": {"agree": 1, "disagree": 0, "too_close_to_tell": 2}}, "HSE06-D3(BJ) against r²SCAN+rVV10": {"on_each_member's_sign": {"agree": 3, "disagree": 0}, "on_each_pair's_order": {"agree": 2, "disagree": 0, "too_close_to_tell": 1}, "mean_difference": 0.0167, "mean_absolute_difference_as_percent_of_the_mean_size": 0.9, "mean_absolute_difference_in_changes_between_members_as_percent_of_their_mean_size": 100.0}, "rev-vdW-DF2 against r²SCAN+rVV10": {"on_each_member's_sign": {"agree": 3, "disagree": 0}, "on_each_pair's_order": {"agree": 2, "disagree": 0, "too_close_to_tell": 1}, "mean_difference": -0.0933, "mean_absolute_difference_as_percent_of_the_mean_size": 5.1, "mean_absolute_difference_in_changes_between_members_as_percent_of_their_mean_size": 40.0}, "CCSD(T) on a cluster against r²SCAN+rVV10": {"on_each_member's_sign": {"agree": 3, "disagree": 0}, "on_each_pair's_order": {"agree": 1, "disagree": 0, "too_close_to_tell": 2}, "mean_difference": 0.223, "mean_absolute_difference_as_percent_of_the_mean_size": 12.1, "mean_absolute_difference_in_changes_between_members_as_percent_of_their_mean_size": 200.0}, "RPBE against r²SCAN+rVV10": {"on_each_member's_sign": {"agree": 3, "disagree": 0}, "on_each_pair's_order": {"agree": 1, "disagree": 0, "too_close_to_tell": 2}, "mean_difference": 0.0833, "mean_absolute_difference_as_percent_of_the_mean_size": 4.5, "mean_absolute_difference_in_changes_between_members_as_percent_of_their_mean_size": 340.0}, "ωB97M-V on a cluster against r²SCAN+rVV10": {"on_each_member's_sign": {"agree": 3, "disagree": 0}, "on_each_pair's_order": {"agree": 1, "disagree": 0, "too_close_to_tell": 2}, "mean_difference": 0.0933, "mean_absolute_difference_as_percent_of_the_mean_size": 5.1, "mean_absolute_difference_in_changes_between_members_as_percent_of_their_mean_size": 180.0}}}, {"quantity": "the largest rise on the whole way from the reactants to the products, any desorption included, in eV", "methods_and_checks": ["Plane-wave PAW DFT on slabs in VASP 6.6.1, with no zero-point terms. A learned potential proposed the structures, r²SCAN+rVV10 converged them, and any other method is a single point on those. Where 17 saddles from the same search were set against experiments, mostly for small molecules on silicon and metals, r²SCAN+rVV10's energy from the gas was off by 0.38 eV on average (70% of their mean size), and too low in 16. Against seven measured activation energies of eliminations from silanes, halodisilanes and germanes in the gas, r²SCAN+rVV10 with zero-point terms was off by 0.18 eV on average (8%), and missed our mark on the changes between like reactions (0.28 eV off, or about 100% of their mean size). On those molecules ωB97M-V (7%) and CCSD(T) (5%) met our marks. The highest step of one atom's removal didn't predict the measured activation energies of eight whole etches of Si and SiO₂, and missed our mark. Three of those, all by halogens or their atoms, had a stage for which no path to a stable product was found, and the other five were off by 0.8 eV on average (about 80%). These checks, and any counts of repeated searches, are from calculations in our DFT code, another code. The quickest 26 of 28 steps that were searched afresh in both codes had the same sort of outcome, though in one a search found only a part of the path. Their r²SCAN+rVV10 barriers and other energies differed by a mean 0.018 eV (under 2%), and by at most 0.05 eV but for two reaction energies (0.13 and 0.28 eV), whose searches probably found different products. The other 2 weren't compared. RPBE has no dispersion term, so can put a state that dispersion binds, as it does a large adsorbed molecule, far too high. The methods' agreement is therefore also counted without it. A value “on a cluster” is a hybrid's on the slab, corrected to the named method on a cluster that is cut from it, and so isn't independent of that hybrid's."], "members": [{"member": "0, (*O)₃SiCl, bond to *O (a back bond)", "r²SCAN+rVV10": 1.85, "CCSD(T) on a cluster": 2.02, "HSE06-D3(BJ)": 1.85, "rev-vdW-DF2": 1.75, "RPBE": 1.87, "ωB97M-V on a cluster": 1.89}, {"member": "1, (*O)₂SiCl₂, bond to *O (a back bond)", "r²SCAN+rVV10": 1.81, "CCSD(T) on a cluster": 2.04, "HSE06-D3(BJ)": 1.81, "rev-vdW-DF2": 1.71, "RPBE": 1.85, "ωB97M-V on a cluster": 1.92}, {"member": "2, (*O)SiCl₃, bond to *O (a back bond)", "r²SCAN+rVV10": 1.86, "CCSD(T) on a cluster": 2.13, "HSE06-D3(BJ)": 1.91, "rev-vdW-DF2": 1.78, "RPBE": 2.05, "ωB97M-V on a cluster": 1.99}], "agreement": {"margin": 0.03, "all methods but CCSD(T) on a cluster and RPBE and ωB97M-V on a cluster": {"on_each_member's_sign": {"agree": 3, "disagree": 0}, "on_each_pair's_order": {"agree": 2, "disagree": 0, "too_close_to_tell": 1}}, "all methods": {"on_each_member's_sign": {"agree": 3, "disagree": 0}, "on_each_pair's_order": {"agree": 1, "disagree": 0, "too_close_to_tell": 2}}, "HSE06-D3(BJ) against r²SCAN+rVV10": {"on_each_member's_sign": {"agree": 3, "disagree": 0}, "on_each_pair's_order": {"agree": 2, "disagree": 0, "too_close_to_tell": 1}, "mean_difference": 0.0167, "mean_absolute_difference_as_percent_of_the_mean_size": 0.9, "mean_absolute_difference_in_changes_between_members_as_percent_of_their_mean_size": 100.0}, "rev-vdW-DF2 against r²SCAN+rVV10": {"on_each_member's_sign": {"agree": 3, "disagree": 0}, "on_each_pair's_order": {"agree": 2, "disagree": 0, "too_close_to_tell": 1}, "mean_difference": -0.0933, "mean_absolute_difference_as_percent_of_the_mean_size": 5.1, "mean_absolute_difference_in_changes_between_members_as_percent_of_their_mean_size": 40.0}, "CCSD(T) on a cluster against r²SCAN+rVV10": {"on_each_member's_sign": {"agree": 3, "disagree": 0}, "on_each_pair's_order": {"agree": 1, "disagree": 0, "too_close_to_tell": 2}, "mean_difference": 0.223, "mean_absolute_difference_as_percent_of_the_mean_size": 12.1, "mean_absolute_difference_in_changes_between_members_as_percent_of_their_mean_size": 200.0}, "RPBE against r²SCAN+rVV10": {"on_each_member's_sign": {"agree": 3, "disagree": 0}, "on_each_pair's_order": {"agree": 1, "disagree": 0, "too_close_to_tell": 2}, "mean_difference": 0.0833, "mean_absolute_difference_as_percent_of_the_mean_size": 4.5, "mean_absolute_difference_in_changes_between_members_as_percent_of_their_mean_size": 340.0}, "ωB97M-V on a cluster against r²SCAN+rVV10": {"on_each_member's_sign": {"agree": 3, "disagree": 0}, "on_each_pair's_order": {"agree": 1, "disagree": 0, "too_close_to_tell": 2}, "mean_difference": 0.0933, "mean_absolute_difference_as_percent_of_the_mean_size": 5.1, "mean_absolute_difference_in_changes_between_members_as_percent_of_their_mean_size": 180.0}}}, {"quantity": "the saddle's energy from the gas, in eV", "methods_and_checks": ["Plane-wave PAW DFT on slabs in VASP 6.6.1, with no zero-point terms. A learned potential proposed the structures, r²SCAN+rVV10 converged them, and any other method is a single point on those. Where 17 saddles from the same search were set against experiments, mostly for small molecules on silicon and metals, r²SCAN+rVV10's energy from the gas was off by 0.38 eV on average (70% of their mean size), and too low in 16. Against seven measured activation energies of eliminations from silanes, halodisilanes and germanes in the gas, r²SCAN+rVV10 with zero-point terms was off by 0.18 eV on average (8%), and missed our mark on the changes between like reactions (0.28 eV off, or about 100% of their mean size). On those molecules ωB97M-V (7%) and CCSD(T) (5%) met our marks. The highest step of one atom's removal didn't predict the measured activation energies of eight whole etches of Si and SiO₂, and missed our mark. Three of those, all by halogens or their atoms, had a stage for which no path to a stable product was found, and the other five were off by 0.8 eV on average (about 80%). These checks, and any counts of repeated searches, are from calculations in our DFT code, another code. The quickest 26 of 28 steps that were searched afresh in both codes had the same sort of outcome, though in one a search found only a part of the path. Their r²SCAN+rVV10 barriers and other energies differed by a mean 0.018 eV (under 2%), and by at most 0.05 eV but for two reaction energies (0.13 and 0.28 eV), whose searches probably found different products. The other 2 weren't compared. RPBE has no dispersion term, so can put a state that dispersion binds, as it does a large adsorbed molecule, far too high. The methods' agreement is therefore also counted without it. A value “on a cluster” is a hybrid's on the slab, corrected to the named method on a cluster that is cut from it, and so isn't independent of that hybrid's."], "members": [{"member": "0, (*O)₃SiCl, bond to *O (a back bond)", "r²SCAN+rVV10": 1.35, "CCSD(T) on a cluster": 1.55, "HSE06-D3(BJ)": 1.36, "rev-vdW-DF2": 1.29, "RPBE": 1.74, "ωB97M-V on a cluster": 1.41}, {"member": "1, (*O)₂SiCl₂, bond to *O (a back bond)", "r²SCAN+rVV10": 1.37, "CCSD(T) on a cluster": 1.61, "HSE06-D3(BJ)": 1.38, "rev-vdW-DF2": 1.29, "RPBE": 1.75, "ωB97M-V on a cluster": 1.49}, {"member": "2, (*O)SiCl₃, bond to *O (a back bond)", "r²SCAN+rVV10": 1.36, "CCSD(T) on a cluster": 1.64, "HSE06-D3(BJ)": 1.41, "rev-vdW-DF2": 1.31, "RPBE": 1.91, "ωB97M-V on a cluster": 1.5}], "agreement": {"margin": 0.03, "all methods but CCSD(T) on a cluster and RPBE and ωB97M-V on a cluster": {"on_each_member's_sign": {"agree": 3, "disagree": 0}, "on_each_pair's_order": {"agree": 0, "disagree": 0, "too_close_to_tell": 3}}, "all methods": {"on_each_member's_sign": {"agree": 3, "disagree": 0}, "on_each_pair's_order": {"agree": 0, "disagree": 0, "too_close_to_tell": 3}}, "HSE06-D3(BJ) against r²SCAN+rVV10": {"on_each_member's_sign": {"agree": 3, "disagree": 0}, "on_each_pair's_order": {"agree": 0, "disagree": 0, "too_close_to_tell": 3}, "mean_difference": 0.0233, "mean_absolute_difference_as_percent_of_the_mean_size": 1.7, "mean_absolute_difference_in_changes_between_members_as_percent_of_their_mean_size": null}, "rev-vdW-DF2 against r²SCAN+rVV10": {"on_each_member's_sign": {"agree": 3, "disagree": 0}, "on_each_pair's_order": {"agree": 0, "disagree": 0, "too_close_to_tell": 3}, "mean_difference": -0.0633, "mean_absolute_difference_as_percent_of_the_mean_size": 4.7, "mean_absolute_difference_in_changes_between_members_as_percent_of_their_mean_size": null}, "CCSD(T) on a cluster against r²SCAN+rVV10": {"on_each_member's_sign": {"agree": 3, "disagree": 0}, "on_each_pair's_order": {"agree": 0, "disagree": 0, "too_close_to_tell": 3}, "mean_difference": 0.24, "mean_absolute_difference_as_percent_of_the_mean_size": 17.6, "mean_absolute_difference_in_changes_between_members_as_percent_of_their_mean_size": null}, "RPBE against r²SCAN+rVV10": {"on_each_member's_sign": {"agree": 3, "disagree": 0}, "on_each_pair's_order": {"agree": 0, "disagree": 0, "too_close_to_tell": 3}, "mean_difference": 0.44, "mean_absolute_difference_as_percent_of_the_mean_size": 32.4, "mean_absolute_difference_in_changes_between_members_as_percent_of_their_mean_size": null}, "ωB97M-V on a cluster against r²SCAN+rVV10": {"on_each_member's_sign": {"agree": 3, "disagree": 0}, "on_each_pair's_order": {"agree": 0, "disagree": 0, "too_close_to_tell": 3}, "mean_difference": 0.107, "mean_absolute_difference_as_percent_of_the_mean_size": 7.8, "mean_absolute_difference_in_changes_between_members_as_percent_of_their_mean_size": null}}}, {"quantity": "the adsorption energy, in eV", "methods_and_checks": ["Plane-wave PAW DFT on slabs in VASP 6.6.1, with no zero-point terms. A learned potential proposed the structures, r²SCAN+rVV10 converged them, and any other method is a single point on those. Where 17 saddles from the same search were set against experiments, mostly for small molecules on silicon and metals, r²SCAN+rVV10's energy from the gas was off by 0.38 eV on average (70% of their mean size), and too low in 16. Against seven measured activation energies of eliminations from silanes, halodisilanes and germanes in the gas, r²SCAN+rVV10 with zero-point terms was off by 0.18 eV on average (8%), and missed our mark on the changes between like reactions (0.28 eV off, or about 100% of their mean size). On those molecules ωB97M-V (7%) and CCSD(T) (5%) met our marks. The highest step of one atom's removal didn't predict the measured activation energies of eight whole etches of Si and SiO₂, and missed our mark. Three of those, all by halogens or their atoms, had a stage for which no path to a stable product was found, and the other five were off by 0.8 eV on average (about 80%). These checks, and any counts of repeated searches, are from calculations in our DFT code, another code. The quickest 26 of 28 steps that were searched afresh in both codes had the same sort of outcome, though in one a search found only a part of the path. Their r²SCAN+rVV10 barriers and other energies differed by a mean 0.018 eV (under 2%), and by at most 0.05 eV but for two reaction energies (0.13 and 0.28 eV), whose searches probably found different products. The other 2 weren't compared. RPBE has no dispersion term, so can put a state that dispersion binds, as it does a large adsorbed molecule, far too high. The methods' agreement is therefore also counted without it. A value “on a cluster” is a hybrid's on the slab, corrected to the named method on a cluster that is cut from it, and so isn't independent of that hybrid's."], "members": [{"member": "0, (*O)₃SiCl, bond to *O (a back bond)", "r²SCAN+rVV10": -0.49, "CCSD(T) on a cluster": -0.47, "HSE06-D3(BJ)": -0.48, "rev-vdW-DF2": -0.46, "RPBE": -0.13, "ωB97M-V on a cluster": -0.47}, {"member": "1, (*O)₂SiCl₂, bond to *O (a back bond)", "r²SCAN+rVV10": -0.44, "CCSD(T) on a cluster": -0.43, "HSE06-D3(BJ)": -0.44, "rev-vdW-DF2": -0.41, "RPBE": -0.1, "ωB97M-V on a cluster": -0.43}, {"member": "2, (*O)SiCl₃, bond to *O (a back bond)", "r²SCAN+rVV10": -0.5, "CCSD(T) on a cluster": -0.49, "HSE06-D3(BJ)": -0.5, "rev-vdW-DF2": -0.48, "RPBE": -0.14, "ωB97M-V on a cluster": -0.49}], "agreement": {"margin": 0.03, "all methods but CCSD(T) on a cluster and RPBE and ωB97M-V on a cluster": {"on_each_member's_sign": {"agree": 3, "disagree": 0}, "on_each_pair's_order": {"agree": 2, "disagree": 0, "too_close_to_tell": 1}}, "all methods": {"on_each_member's_sign": {"agree": 3, "disagree": 0}, "on_each_pair's_order": {"agree": 1, "disagree": 0, "too_close_to_tell": 2}}, "HSE06-D3(BJ) against r²SCAN+rVV10": {"on_each_member's_sign": {"agree": 3, "disagree": 0}, "on_each_pair's_order": {"agree": 2, "disagree": 0, "too_close_to_tell": 1}, "mean_difference": 0.00333, "mean_absolute_difference_as_percent_of_the_mean_size": 0.7, "mean_absolute_difference_in_changes_between_members_as_percent_of_their_mean_size": 16.7}, "rev-vdW-DF2 against r²SCAN+rVV10": {"on_each_member's_sign": {"agree": 3, "disagree": 0}, "on_each_pair's_order": {"agree": 2, "disagree": 0, "too_close_to_tell": 1}, "mean_difference": 0.0267, "mean_absolute_difference_as_percent_of_the_mean_size": 5.6, "mean_absolute_difference_in_changes_between_members_as_percent_of_their_mean_size": 16.7}, "CCSD(T) on a cluster against r²SCAN+rVV10": {"on_each_member's_sign": {"agree": 3, "disagree": 0}, "on_each_pair's_order": {"agree": 2, "disagree": 0, "too_close_to_tell": 1}, "mean_difference": 0.0133, "mean_absolute_difference_as_percent_of_the_mean_size": 2.8, "mean_absolute_difference_in_changes_between_members_as_percent_of_their_mean_size": 16.7}, "RPBE against r²SCAN+rVV10": {"on_each_member's_sign": {"agree": 3, "disagree": 0}, "on_each_pair's_order": {"agree": 1, "disagree": 0, "too_close_to_tell": 2}, "mean_difference": 0.353, "mean_absolute_difference_as_percent_of_the_mean_size": 74.1, "mean_absolute_difference_in_changes_between_members_as_percent_of_their_mean_size": 33.3}, "ωB97M-V on a cluster against r²SCAN+rVV10": {"on_each_member's_sign": {"agree": 3, "disagree": 0}, "on_each_pair's_order": {"agree": 2, "disagree": 0, "too_close_to_tell": 1}, "mean_difference": 0.0133, "mean_absolute_difference_as_percent_of_the_mean_size": 2.8, "mean_absolute_difference_in_changes_between_members_as_percent_of_their_mean_size": 16.7}}}, {"quantity": "the reaction energy, in eV", "methods_and_checks": ["Plane-wave PAW DFT on slabs in VASP 6.6.1, with no zero-point terms. A learned potential proposed the structures, r²SCAN+rVV10 converged them, and any other method is a single point on those. Where 17 saddles from the same search were set against experiments, mostly for small molecules on silicon and metals, r²SCAN+rVV10's energy from the gas was off by 0.38 eV on average (70% of their mean size), and too low in 16. Against seven measured activation energies of eliminations from silanes, halodisilanes and germanes in the gas, r²SCAN+rVV10 with zero-point terms was off by 0.18 eV on average (8%), and missed our mark on the changes between like reactions (0.28 eV off, or about 100% of their mean size). On those molecules ωB97M-V (7%) and CCSD(T) (5%) met our marks. The highest step of one atom's removal didn't predict the measured activation energies of eight whole etches of Si and SiO₂, and missed our mark. Three of those, all by halogens or their atoms, had a stage for which no path to a stable product was found, and the other five were off by 0.8 eV on average (about 80%). These checks, and any counts of repeated searches, are from calculations in our DFT code, another code. The quickest 26 of 28 steps that were searched afresh in both codes had the same sort of outcome, though in one a search found only a part of the path. Their r²SCAN+rVV10 barriers and other energies differed by a mean 0.018 eV (under 2%), and by at most 0.05 eV but for two reaction energies (0.13 and 0.28 eV), whose searches probably found different products. The other 2 weren't compared. RPBE has no dispersion term, so can put a state that dispersion binds, as it does a large adsorbed molecule, far too high. The methods' agreement is therefore also counted without it. A value “on a cluster” is a hybrid's on the slab, corrected to the named method on a cluster that is cut from it, and so isn't independent of that hybrid's."], "members": [{"member": "0, (*O)₃SiCl, bond to *O (a back bond)", "note": "It's to the lowest product found, which is at another bond or site than the path. The path's own is +0.88 eV in r²SCAN+rVV10.", "r²SCAN+rVV10": 0.08, "HSE06-D3(BJ)": 0.11, "rev-vdW-DF2": 0.11, "RPBE": 0.57}, {"member": "1, (*O)₂SiCl₂, bond to *O (a back bond)", "note": "It's to the lowest product found, which is at another bond or site than the path. The path's own is +0.70 eV in r²SCAN+rVV10.", "r²SCAN+rVV10": -0.01, "HSE06-D3(BJ)": -0.01, "rev-vdW-DF2": -0.03, "RPBE": 0.19}, {"member": "2, (*O)SiCl₃, bond to *O (a back bond)", "r²SCAN+rVV10": 0.47, "CCSD(T) on a cluster": 0.64, "HSE06-D3(BJ)": 0.53, "rev-vdW-DF2": 0.4, "RPBE": -0.25, "ωB97M-V on a cluster": 0.59}], "agreement": {"margin": 0.03, "all methods but RPBE and CCSD(T) on a cluster and ωB97M-V on a cluster": {"on_each_member's_sign": {"agree": 2, "disagree": 0, "too_close_to_tell": 1}, "on_each_pair's_order": {"agree": 3, "disagree": 0}}, "all methods": {"on_each_member's_sign": {"agree": 1, "disagree": 1, "too_close_to_tell": 1}, "on_each_pair's_order": {"agree": 1, "disagree": 2}}, "HSE06-D3(BJ) against r²SCAN+rVV10": {"on_each_member's_sign": {"agree": 2, "disagree": 0, "too_close_to_tell": 1}, "on_each_pair's_order": {"agree": 3, "disagree": 0}, "mean_difference": 0.03, "mean_absolute_difference_as_percent_of_the_mean_size": 16.1, "mean_absolute_difference_in_changes_between_members_as_percent_of_their_mean_size": 12.5}, "rev-vdW-DF2 against r²SCAN+rVV10": {"on_each_member's_sign": {"agree": 2, "disagree": 0, "too_close_to_tell": 1}, "on_each_pair's_order": {"agree": 3, "disagree": 0}, "mean_difference": -0.02, "mean_absolute_difference_as_percent_of_the_mean_size": 21.4, "mean_absolute_difference_in_changes_between_members_as_percent_of_their_mean_size": 20.8}, "RPBE against r²SCAN+rVV10": {"on_each_member's_sign": {"agree": 1, "disagree": 1, "too_close_to_tell": 1}, "on_each_pair's_order": {"agree": 1, "disagree": 2}, "mean_difference": -0.01, "mean_absolute_difference_as_percent_of_the_mean_size": 251.8, "mean_absolute_difference_in_changes_between_members_as_percent_of_their_mean_size": 252.1}}}]}